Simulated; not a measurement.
{"formula": "Zn4Se3S", "space_group": "P-43m", "property": "point defect", "of": {"defect": "Li on Zn's site"}, "method": {"name": "HSE06 supercell at one k-point, with the atoms relaxed from where r²SCAN left them after a search in PBEsol, and corrected for its size", "program": "VASP 6.6.1, with our DFT code for the band gap and the permittivities, and pydefect 0.10.1 for the correction", "known_error": "Only two deep acceptors' levels were checked, which were 0.06 and 0.13 eV deeper than measured; it binds localised holes less deeply than our study in r²SCAN, by up to 2 eV in the widest gaps; those tests had no relaxation in the hybrid."}, "notes": ["Charges from +1 to −1 were calculated, in a supercell of 48 atoms whose images lie 9.7 Å apart. There, at one mean-value k-point, away from Γ, VASP relaxed eleven defect structures with PBEsol, and then, with r²SCAN, the best at each charge that the defect held. A relaxation stops, often at its first step in the second functional, once it is predicted to gain under 4 meV more in the first or 8 meV in the second, and that gain is counted. One that runs out of steps may have up to 50 meV left. The size correction (after Kumagai and Oba) uses a static permittivity of 9.3.", "Only the nearest neighbours are listed, so longer bonds may be left out.", "The remaining notes are on the crystal's structure and ground state.", "The gap in r²SCAN is typically 20 to 30% too narrow, by our tests."], "caution": "Some of these results are doubtful; see the notes after them.", "values": {"host_band_gap_eV": 2.58, "stable_charges": [0, -1], "further_charges_may_be_stable": true, "transition_levels": [{"charges": "0/-1", "above_valence_band_eV": 0.12, "below_conduction_band_eV": 2.46, "kind": "shallow acceptor"}]}, "structure": {"cell": {"a": 5.597}, "sites": [["Zn", "4e", 0.2436, 0.2436, 0.2436], ["Se", "3c", 0, 0.5, 0.5], ["S", "1a", 0, 0, 0]], "relaxed_in": "r²SCAN", "starting_structure": "an ordered model of a disordered alloy, made by putting other elements into a structure from the Materials Project or the Crystallography Open Database and relaxing it with the learned potential PET-OMat"}, "ground_state": {"method": "r²SCAN", "program": "our DFT code", "energy_above_hull_meV_per_atom": 7, "magnetic_order": "none"}, "notes_on_the_results": {"notes": ["VASP then relaxed the perfect cell and four of the defect's structures in HSE06, on the same lattice. The perfect cell's atoms hardly moved. The valence-band top is the perfect cell's highest level, moved by r²SCAN's step from its k-point to the true top, and the gap of 2.6 eV is HSE06's by our DFT code.", "With r²SCAN, VASP also ran the states that are stable or nearly so in a larger supercell, of 96 atoms whose images lie 13.7 Å apart, but at a charge of 0, a carrier that was held in the first cell didn't stay localised there. So they all keep the first cell's energies, of which that state's is less sure than usual.", "As the Fermi level rises through the gap, the defect's charge goes from 0 to −1. (0/−1) is shallow: no deeper state of its hole was found, and a hydrogen-like model with a calculated band mass of 0.78 free-electron masses binds it by roughly 0.12 eV. No positive state was found to be stable in the gap (but no starting structure put a second hole into the first one's distortion).", "Counting from the valence-band top, the study from r²SCAN's energies, in the same gap, has (0/−1) at 0.20 eV. That study's energy at a charge of 0 isn't plain r²SCAN's, whose self-interaction tends to spread a carrier. The trapped hole's energy is taken from its orbital, as calculated in the same structure without that carrier. Not all of that study's levels are settled.", "At a charge of −1, it has 1 S at 2.37 Å and 3 Se at 2.46 Å, where Zn had 1 S at 2.36 Å and 3 Se at 2.45 Å.", "At a charge of +1 it can rearrange, but the best such structure that was found misses being stable by 0.01 eV where it comes nearest: it has 1 S at 2.25 Å and 3 Se at 2.36 to 2.52 Å, where Zn had 1 S at 2.36 Å and 3 Se at 2.45 Å, and lies 0.5 Å off the site, and 2 Se atoms have moved 0.8 Å off their sites.", "The defect's own relaxation in HSE06 gained 0.02 eV at +1, 0.01 eV at 0 and 0.01 eV at −1.", "These further numbers aren't settled. Another state at a charge of 0 isn't counted, since a carrier has a wide orbital, which in so small a cell gains too much by exchange with itself. If it is counted, then by HSE06's own states, at +1, 0 and −1, (0/−1) lies 0.03 eV inside the valence band. The energy of so spread a hole depends on the cell. At its one k-point, the perfect crystal's highest filled level lies 0.49 eV below the valence-band top, and the hole gains up to 0.12 eV by exchange with itself.", "A shallow level's depth isn't the hybrid's own, since the model takes its mass and permittivity from the study in r²SCAN. HSE06 often makes so wide a gap too narrow, by a few tenths of an eV or, in the widest, by over 2 eV, so levels may lie further from one edge or both than is given, and one just inside the true gap may be missed."]}, "run_times": {"this_property": ["Our DFT code, r²SCAN single point (8 atoms, 54 k-points): 5 s on 4 vCPUs (AMD EPYC).", "Our DFT code, HSE06 single point (8 atoms, 54 k-points): 9 s on 16 vCPUs (AMD EPYC).", "Our DFT code, r²SCAN single point with band energies (8 atoms, 108 k-points, bands at 4 k-points): 7 s on 4 vCPUs (AMD EPYC).", "Our DFT code, r²SCAN DFPT Γ-point phonons, permittivity and Born charges with their ground state (8 atoms, 5×5×5 k-mesh, 5×5×5 k-mesh for the density and further k-points of its own for the field's response): 20 s on 16 vCPUs (AMD EPYC).", "pydefect, finite-size charge corrections, 18 runs: 2 to 3 s each on 4 vCPUs (AMD EPYC), summing to 40 s.", "Its runs, timed or not, include those on the perfect crystal, and the semilocal search for the defect's structures."]}}